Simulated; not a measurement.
{"formula": "La3NSe3", "space_group": "P2_1/c", "property": "spin–orbit splittings at the band edges", "method": {"name": "r²SCAN with spin–orbit coupling", "program": "dft", "known_error": "In our tests on 11 semiconductors with no atom heavier than tellurium, r²SCAN's split-off energies were typically 5% under the measured ones (in Carrier and Wei, arXiv:cond-mat/0403409), while its gaps are usually too narrow, and its spin splittings have had only one test against measurement (Sakano et al., arXiv:1205.3005)."}, "notes": ["The bands, and so the gap, were made self-consistent with spin–orbit coupling, with no atom moved.", "The crystal has an inversion, which with time reversal keeps every level twofold, so no band's spins are split.", "Coordinates of k are in the reciprocal axes of the conventional cell.", "The remaining notes are on the crystal's structure and ground state.", "The gap in r²SCAN+rVV10 is typically 20 to 30% too narrow, by our tests."], "caution": "The crystal's structure or ground state is in some doubt; see the notes after the results.", "values": {"r²SCAN_gap_without_the_coupling_eV": 1.64, "r²SCAN_gap_with_the_coupling_eV": 1.59, "valence_top_at": "Γ", "conduction_bottom_at": "near k = (0.5, 0.29, 0)", "valence_spin_splitting_meV": 0, "valence_spin_splitting_coefficient_α_eV_Å": 0, "conduction_spin_splitting_meV": 0, "conduction_spin_splitting_coefficient_α_eV_Å": 0}, "structure": {"cell": {"a": 7.591, "b": 13.083, "c": 9.233, "beta": 126.14}, "sites": [["La", "4e", 0.1849, 0.0726, 0.2509], ["La", "4e", 0.1976, 0.0816, 0.6726], ["La", "4e", 0.269, 0.7128, 0.2726], ["N", "4e", 0.0302, 0.571, 0.1503], ["Se", "4e", 0.2207, 0.2105, 0.9718], ["Se", "4e", 0.2972, 0.5985, 0.5821], ["Se", "4e", 0.332, 0.6089, 0.0131]], "relaxed_in": "r²SCAN+rVV10", "starting_structure": "a calculated one from the Alexandria database"}, "ground_state": {"method": "r²SCAN+rVV10", "program": "dft", "energy_above_hull_meV_per_atom": 23, "magnetic_order": "none"}, "notes_on_the_results": {"notes": ["Without the coupling, neither edge is a threefold level that lies clear of the other bands, so no split-off energy is given.", "The remaining notes are on the crystal's structure and ground state.", "The crystal lies 23 meV per atom above another structure of this formula, one built by analogy with a form of Pr₃NSe₃, in space group Pnma."]}, "run_times": {"this_property": ["r²SCAN single point (28 atoms, 12 k-points): 31 s on 4 vCPUs (Intel Xeon).", "r²SCAN single point (28 atoms, 63 k-points): 18 s on 16 vCPUs (AMD EPYC).", "r²SCAN single point with band energies, 3 runs (28 atoms, 12 k-points): from 21 s (bands at 10 k-points) to 54 s (bands at 69 k-points) on 16 vCPUs (Intel Xeon), summing to 1.8 min.", "r²SCAN+SOC single point with band energies (28 atoms, 12 k-points, with a search for the band edges over many further k-points): 2.2 min on 16 vCPUs (Intel Xeon).", "Together these used 70 vCPU-minutes."]}}